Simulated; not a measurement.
{"formula": "C8H9NO3", "space_group": "P-1", "property": "Bader charges", "method": {"name": "r²SCAN+rVV10, with Bader's analysis of the density", "program": "our DFT code", "known_error": "In our tests on over 100 crystals, our DFT code's and VASP's mean charges of an element differed by 0.01 e in the median, and by about 0.3 e at most, in perchlorates, where our DFT code's match a calculation with all the electrons."}, "notes": ["Sites are numbered by element in the order of the structure's list, and are given only where an element's atoms differ by 0.05 e or more.", "A Bader charge is not an oxidation state: in a salt it's usually smaller, and in an alloy it also counts how the atoms share the space.", "Our own script averages the atoms' charges, and gives any maximum of the density on a bond between two like atoms of a non-metal or metalloid to those atoms.", "The remaining notes are on the crystal's structure and ground state.", "In a crystal of molecules, the gap in r²SCAN+rVV10 was typically 35 to 45% narrower than by G₀W₀ in our tests."], "values": {"mean_charges_e": {"C": 0.49, "H": 0.12, "O": -1.22, "N": -1.33}, "charges_of_unlike_sites_e": {"C1": 0.44, "C2": 0.04, "C3": 0.0, "C4": -0.02, "C5": 0.44, "C6": 1.53, "C7": 1.5, "C8": -0.05, "H1": 0.08, "H2": 0.11, "H3": 0.05, "H4": 0.11, "H5": 0.09, "H6": 0.06, "H7": 0.04, "H8": 0.5, "H9": 0.08, "O1": -1.16, "O2": -1.24, "O3": -1.24}, "mean_basin_volumes_Å3": {"C": 8.5, "H": 5.6, "O": 15.8, "N": 13.3}}, "structure": {"cell": {"a": 6.997, "b": 7.274, "c": 7.712, "alpha": 98.72, "beta": 97.81, "gamma": 109.29}, "sites": [["C", "2i", 0.0125, 0.2206, 0.2695], ["C", "2i", 0.0377, 0.7174, 0.8813], ["C", "2i", 0.0809, 0.2836, 0.9842], ["C", "2i", 0.0894, 0.7813, 0.575], ["C", "2i", 0.246, 0.222, 1.0052], ["C", "2i", 0.2912, 0.1449, 0.1611], ["C", "2i", 0.4128, 0.3367, 0.7612], ["C", "2i", 0.437, 0.6953, 0.3507], ["H", "2i", 0.0171, 0.3266, 0.5418], ["H", "2i", 0.042, 0.3328, 0.8634], ["H", "2i", 0.1343, 0.9276, 0.5396], ["H", "2i", 0.1685, 0.669, 0.8946], ["H", "2i", 0.2261, 0.7435, 0.6073], ["H", "2i", 0.3831, 0.5697, 0.415], ["H", "2i", 0.3075, 0.7174, 0.2725], ["H", "2i", 0.4582, 0.1277, 0.8964], ["H", "2i", 0.4849, 0.1706, 0.5441], ["O", "2i", 0.1725, 0.1534, 0.2883], ["O", "2i", 0.3277, 0.4574, 0.7416], ["O", "2i", 0.4221, 0.0703, 0.1886], ["N", "2i", 0.3757, 0.2188, 0.8843]], "relaxed_in": "r²SCAN+rVV10", "starting_structure": "a measured one from the Crystallography Open Database"}, "ground_state": {"method": "r²SCAN+rVV10", "program": "our DFT code", "energy_above_hull_meV_per_atom": 186, "magnetic_order": "none"}, "notes_on_the_results": {"notes": ["The remaining notes are on the crystal's structure and ground state.", "Its volume ends 6% smaller than in the measured structure from which it began. The calculation leaves out thermal and zero-point expansion."]}, "run_times": {"this_property": ["Our DFT code, r²SCAN+rVV10 single point with Bader charges (42 atoms, 120 k-points): 32 s on 16 vCPUs (Intel Xeon)."]}}